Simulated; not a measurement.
{"formula": "CaGeO3", "space_group": "P-1", "property": "vacancy", "of": {"defect": "O vacancy", "charge": 0}, "method": {"name": "r²SCAN supercell, relaxed in a fixed cell", "program": "dft", "known_error": "In 25 pure metals the vacancy's energy was 0.3 eV from the measured one on average and up to 1.1 eV off, and O's in twelve oxides 0.8 eV and up to 1.9; no alloy or metallic compound was checked, and of magnetic compounds only two oxides, whose O vacancies were 0.3 and 0.9 eV too high."}, "notes": ["Only the neutral defect was calculated, though in a crystal with a gap a charged one may cost less.", "An element's sites are numbered in the order in which the structure lists them.", "The remaining notes are on the crystal's structure and ground state.", "A real form can lie above another if it is made at high pressure or temperature. DFT can also misrank two forms, as r²SCAN puts rutile above anatase, and hcp Co above bcc.", "The gap in r²SCAN is typically 20 to 30% too narrow, by our tests."], "caution": "Some of these results are doubtful; see the notes after them.", "structure": {"cell": {"a": 7.301, "b": 7.543, "c": 8.135, "alpha": 103.48, "beta": 94.69, "gamma": 90.11}, "sites": [["Ca", "2i", 0.0305, 0.2536, 0.0124], ["Ca", "2i", 0.2586, 0.9268, 0.7078], ["Ca", "2i", 0.2613, 0.426, 0.7084], ["Ge", "2i", 0.2221, 0.5558, 0.3223], ["Ge", "2i", 0.2251, 0.1063, 0.3184], ["Ge", "2i", 0.4466, 0.7738, 0.0945], ["O", "2i", 0.026, 0.5735, 0.192], ["O", "2i", 0.0278, 0.0239, 0.1883], ["O", "2i", 0.2252, 0.6373, 0.538], ["O", "2i", 0.2304, 0.1267, 0.5321], ["O", "2i", 0.2594, 0.3197, 0.2707], ["O", "2i", 0.2892, 0.7257, 0.9194], ["O", "2i", 0.3165, 0.2292, 0.904], ["O", "2i", 0.4186, 0.6296, 0.2387], ["O", "2i", 0.421, 0.9969, 0.2261]], "relaxed_in": "r²SCAN", "starting_structure": "a measured one from the Crystallography Open Database"}, "values": {"formation_energy_with_its_atom_put_in_its_element_eV": null, "element_as": null, "change_of_net_moment_muB": null}, "ground_state": {"method": "r²SCAN", "program": "dft", "energy_above_hull_meV_per_atom": 12, "magnetic_order": "none"}, "notes_on_the_results": {"notes": ["Its energy isn't settled. Of the 54 atoms over 5.2 Å away, it moves 1 by more than the 0.5 Å that is allowed. The largest such move is O's 0.55 Å, so the supercell may be too small for it, or the crystal unstable. In a supercell of 90 atoms that repeats every 10.5 Å, the calculation gave 3.33 eV for the vacancy on O4, against O₂ molecules. A lone vacancy's energy in this crystal may be very different, so nothing here counts as a value. A learned potential (PET-OMat) gave DFT its first guess.", "The remaining notes are on the crystal's structure and ground state.", "The crystal lies 12 meV per atom above another structure of this formula, one from the Materials Project in space group I4_1/a."]}, "run_times": {"this_property": ["The learned potential PET-OMat, relaxations of a supercell with a vacancy (89 atoms, 9 defect positions): 6.3 min on 16 vCPUs (Intel Xeon).", "r²SCAN relaxation in a fixed cell, 22 runs (8 k-points): from 37 s to 2.4 min (both of those: 89 atoms, 7 steps) on 16 vCPUs, summing to 27 min.", "r²SCAN single point, 53 runs (89 atoms): from 18 s (8 k-points) to 1.9 min (8 k-points, spin-polarised) on 16 vCPUs, summing to 51 min.", "r²SCAN single point, 2 runs (30 atoms): 25 s (24 k-points) and 44 s (54 k-points) on 4 vCPUs (AMD EPYC).", "Together these used 23 vCPU-hours.", "Its runs, timed or not, include those on the perfect crystal, but not any shared ones behind its element's energy."]}}